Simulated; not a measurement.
{"formula": "Th2GeSe", "space_group": "R-3m", "property": "orbital make-up of the electronic states", "method": {"name": "r²SCAN+rVV10, with Löwdin's projections of the states", "program": "our DFT code", "known_error": "In our tests on 61 crystals, our DFT code and VASP agreed within 0.05 eV on a centre and 1 point on a share nine times in ten, but another choice of orbitals often changes a share by 10 to 60% of itself, and typically moves a centre by 0.1 eV, or by 0.3 for an early metal's d and 0.7 for a metal's p."}, "notes": ["Our DFT code projects the states on free atoms' orbitals, made orthogonal by Löwdin's method, and our own script averages over energy, so counts and shares are approximate.", "A shell's centre is the mean energy of the middle 80% of its filled states, over all its element's atoms, and its marks are the means around their 10% and 90% points. Its count includes its share of the bonds, so a formally empty shell has one too.", "Energies are from the Fermi level, and states are counted down to −12 eV, or −17 for Th 6d, Ge 4s, Ge 4p and Se 4p. A shell may have gaps between its marks, so its centre is a mean and needn't be a level. Weight in a distant band can pull a mark far out, and the centre too.", "Densities of states are of both spins, and are converged to about 5%, except beside narrow peaks and in dips. Those at the Fermi level are averaged over about 0.1 eV, so beside a steep edge they take in its tail.", "The rest of the states lies in shells that aren't named, such as most elements' outer s, or in no orbital, as between the atoms. Most metals' empty p shells aren't projected on, so their neighbours' counts and shares take in part of that weight.", "The d shell of Th is wide enough to take in part of the neighbours' states, so its weight in the filled states and at the Fermi level can be too high.", "The f shell of Th is empty in the free atom, so its count is mixed in from other states, and its weight in the filled states and at the Fermi level depends much on the projection.", "These states are calculated without spin–orbit coupling, which would split Se 4p, Th 5f and Th 6d."], "structure": {"cell": {"a": 4.272, "c": 20.651}, "sites": [["Th", "6c", 0, 0, 0.2538], ["Ge", "3a", 0, 0, 0], ["Se", "3b", 0, 0, 0.5]], "relaxed_in": "r²SCAN+rVV10", "starting_structure": "a calculated one from the Alexandria database"}, "values": {"filled_shells": {"Th 6d": {"electrons_per_atom": 2.7, "centre_eV": -2.88, "lower_mark_eV": null, "upper_mark_eV": -0.5}, "Th 5f": {"electrons_per_atom": 0.5, "centre_eV": -1.75, "lower_mark_eV": -5.1, "upper_mark_eV": -0.1}, "Ge 4s": {"electrons_per_atom": 1.2, "centre_eV": -8.32, "lower_mark_eV": -8.6, "upper_mark_eV": -7.0}, "Ge 4p": {"electrons_per_atom": 2.9, "centre_eV": -2.11, "lower_mark_eV": -3.2, "upper_mark_eV": -1.5}, "Se 4p": {"electrons_per_atom": 4.3, "centre_eV": -4.84, "lower_mark_eV": -5.5, "upper_mark_eV": -3.6}}, "states_at_the_fermi_level_per_eV_per_atom": 0.62, "mean_states_per_eV_per_atom_in_ranges_from_the_fermi_level": {"−1.5 to 0 eV": 0.34, "−0.3 to 0 eV": 0.56, "0 to 0.3 eV": 0.65, "0 to 1.5 eV": 1.07}, "shares_at_the_fermi_level_percent": {"Th 6d": 54, "Th 5f": 32, "Ge 4p": 5, "Se 4p": 3, "the rest": 6}, "states_at_the_fermi_level_per_eV_per_atom_of_its_element": {"Th 6d": 0.67, "Th 5f": 0.4, "Ge 4s": 0.002, "Ge 4p": 0.13, "Se 4p": 0.07}}, "ground_state": {"method": "r²SCAN+rVV10", "program": "our DFT code", "energy_above_hull_meV_per_atom": 0, "magnetic_order": "none"}, "notes_on_the_results": {"notes": ["Part of Th 6d lies far down, among the s bands, which pull its lower mark down to −7.9 eV, so that isn't given as a value.", "Within 1.5 eV of the Fermi level the density of states, per eV and atom and averaged over about 0.1 eV, is highest (3.17) at the upper end of that range. Within 1.5 eV of the Fermi level it is lowest (0.12) at −1.40 eV."]}, "run_times": {"this_property": ["Our DFT code, r²SCAN+rVV10 single point with density of states (4 atoms, 10×10×10 k-mesh, 18×18×18 k-mesh for the density of states): 17 s on 16 vCPUs (Intel Xeon)."]}}